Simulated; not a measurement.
{"formula": "FeSe", "space_group": "P4/nmm", "property": "relaxed structure and ground state", "method": {"name": "PBE", "program": "dft", "in_general": "The crystal is relaxed with density functional theory in a plane-wave PAW code, using PBE, a GGA functional, with spin. DFT starts from a learned potential's guess (PET-MAD or PET-OMat) where that lies near the starting structure, and from the starting structure too where the guess goes far. A few collinear magnetic orders are tried wherever a moment survives, and the relaxation keeps the starting symmetry unless such an order lowers it. All this is at 0 K, for perfectly ordered crystals, without zero-point energy, spin–orbit coupling, a Hubbard U or long-range dispersion forces.", "caveats": ["The ground state's runs didn't search the filling of the open d or f shell, so a state of lower energy, perhaps with a gap, may have been missed."]}, "structure": {"origin_choice": 2, "cell": {"a": 3.717, "c": 6.351}, "sites": [["Fe", "2a", 0.75, 0.25, 0], ["Se", "2c", 0.25, 0.25, 0.2309]], "relaxed_in": "PBE", "starting_structure": "a measured one from the Crystallography Open Database", "before_relaxation": {"space_group": "P4/nmm", "origin_choice": 2, "cell": {"a": 3.774, "c": 5.522}, "sites": [["Fe", "2a", 0.75, 0.25, 0], ["Se", "2c", 0.25, 0.25, 0.2653]]}}, "values": {"volume_Å3_per_atom": 21.94, "density_g_per_cm3": 5.1, "formation_energy_eV_per_atom": -0.321, "band_gap_eV": 0.0, "magnetic_order": "antiferromagnetic", "net_spin_moment_μB_per_formula_unit": 0.0, "largest_atomic_spin_moment_μB": 2.03}, "measured": ["Measured at 295 K: a = 3.774 Å and c = 5.522 Å (Greenfield et al., Chemistry of Materials, 2014; COD 4002152). The relaxed volume is 11.6% larger. In the measured cell, the relaxed fractional coordinates put every atom within 0.19 Å of its measured place."], "notes_on_the_results": {"notes": ["Relaxed FeSe: space group P4/nmm, 4 atoms in the primitive cell, 21.94 Å³ per atom, 5.10 g/cm³", "Neighbours: Fe has 4 Se at 2.37 Å and 4 Fe at 2.63 Å [FeSe₄ tetrahedron, angles 103 to 113°]. Se has 4 Fe at 2.37 Å.", "The strongest bonds, judged by their lengths, form layers, and the shortest contact between those is Se–Se at 4.31 Å.", "DFT ends in this structure both from the starting structure and from a learned potential's guess.", "Formation energy: −0.321 eV per atom, from ferromagnetic bcc Fe (space group Im-3m) and trigonal Se (space group P3_121).", "Magnetism: antiferromagnetic, with no net moment. Spins are opposed in 3/4 of the Fe–Fe pairs at 2.63 Å and in half at 3.72 Å. The moments within atomic spheres, whose radii are about 0.4 of each atom's shortest bond and so grow with it, are Fe ±2.03 μB.", "This is the lowest state found from 32 collinear starts. On one structure close to the final one, rougher runs with fewer k-points give the states these energies in meV per Fe, by the share of Fe–Fe pairs that are opposed: this order (3/4 at 2.63 Å and none at 6.35 Å), −163; half at 2.63 Å and none at 6.35 Å, −146; all at 2.63 Å and none at 6.35 Å, −117; all at 2.63 Å and all at 6.35 Å, −117; parallel (0.3 μB on Fe), 0. With each relaxed and with the full k-points, this state lies 94 meV per Fe below parallel spins. The list leaves out further states, from −78 up.", "This order strains the crystal by up to 0.7%, which is averaged out in the structure above.", "Band gap (PBE): none, or under 0.05 eV, as the valence and conduction bands touch or nearly do. They are at most 0.01 eV apart, and the search goes no further. The density of states at the Fermi level, averaged over about 0.1 eV, is 0.17 per eV per atom."]}, "run_times": {"this_calculation": ["PBE single point, 44 runs: from 4 s (4 atoms, 392 k-points, spin-polarised, light settings) to 35 s (16 atoms, 96 k-points, spin-polarised, light settings) on 4 vCPUs, summing to 7.0 min.", "PBE single point (16 atoms, 128 k-points, spin-polarised, light settings): 7 s on 16 vCPUs (AMD EPYC).", "PBE relaxation, 9 runs (4 atoms, spin-polarised): from 6 s (150 k-points, 2 steps) to 25 s (392 k-points, 9 steps) on 4 vCPUs (AMD EPYC), summing to 2.5 min.", "PBE relaxation, 11 runs (spin-polarised): from 7 s (16 atoms, 108 k-points, 2 steps) to 27 s (4 atoms, 2,592 k-points, 4 steps) on 16 vCPUs, summing to 2.8 min.", "PBE single point with band energies, 3 runs (16 atoms, 108 k-points, spin-polarised): from 15 s (bands at 44 k-points) to 24 s (bands at 89 k-points) on 16 vCPUs, summing to 54 s.", "PBE single point with band energies (16 atoms, 108 k-points, bands at 9 k-points, spin-polarised): 14 s on 4 vCPUs (AMD EPYC).", "Together these used 99 vCPU-minutes."]}}